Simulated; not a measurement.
{"material": "F-43m NiMnSb(100) on P4/mmm MnIr(110)", "family": "joints between two conductors", "design": {"substrate": "MnIr", "film": "NiMnSb", "fit": 1}, "method": "One abrupt interface between two stoichiometric slabs in vacuum, at 0 K, with the film strained to the substrate. Indices are on the axes of each space group's standard setting. Each crystal was relaxed beforehand in r²SCAN+rVV10 in VASP. The learned potential PET-MAD ranked its faces and endings, and with D3 chose the arrangement, and but for magnetic metals and some other magnets set the film's thinning and inner displacements and each slab's far face, which DFT holds as they are. r²SCAN+rVV10 in our DFT code (PAW, 480 eV, dipole correction) relaxed up to 6 Å on each side of the interface, and the same atoms of each slab alone, for up to three pairs of endings. The values are those of the pair with the highest work of separation less the cost of its two cuts, which is the potential's less what the bare slabs gain in DFT.", "check_against_measurements": {"summary": "The works were compared with published values for 30 pairs. The 6 pairs of solid elements, whose values rest on estimated surface energies, were 0.27 J/m² off (root mean square), but the 24 of a metal on a carbide, nitride or boride, mostly measured as liquid drops and then raised by 28% (the median by which the solid metals' calculated surface energies exceed their liquids' measured surface tensions), were 1.3 J/m² too high on average, and their differences hardly beat predicting none (1.15 against 1.26 J/m²). The work functions of 41 faces, nearly all of elements, were 0.31 eV off, and 0.11 eV too low on average. Works between other compounds, and the distance, are unchecked. About a fifth of the library was added after this comparison: most of its magnets, ordered alloys and semimetals, every crystal of over 24 atoms, and those with Pr, Nd or a noble gas.", "properties": {"work of separation": {"bar": "missed, with an error in a change of 1.18 J/m², against a bar of 0.45 and 1.44 for predicting no change", "least_change_taken_as_resolved": "1.45 J/m²"}, "contact potential": {"bar": "missed, with an error in a change of 0.41 eV, against a bar of 0.30 and 0.82 for predicting no change", "least_change_taken_as_resolved": "0.45 eV"}}}, "warnings": ["r²SCAN often makes a magnetic metal's moments too large, as it may MnIr's.", "r²SCAN often makes a magnetic metal's moments too large, as it may NiMnSb's.", "Only one relative direction of the two magnets' spins was tried.", "Nothing tests how far the two crystals would react in time, or whether this interface could be grown. Other faces, endings or oxygen contents can give very different values."], "substrate": {"formula": "MnIr", "space_group": "P4/mmm", "lattice_lengths_A": [2.728, 2.728, 3.598], "face": "(110)", "cells_in_the_ending": 1, "outer_planes_before_relaxing": "MnIr, MnIr at 1.9 Å", "on_the_relaxed_bare_face": "each element's outermost atom lies at a depth of 0.0 Å for Mn and 0.1 Å for Ir", "bare_work_function_eV": 4.88}, "film": {"formula": "NiMnSb", "space_group": "F-43m", "lattice_lengths_A": [5.867, 5.867, 5.867], "face": "(100)", "cells_in_the_ending": 1, "outer_planes_before_relaxing": "Ni, MnSb at 1.5 Å, Ni at 2.9 Å", "on_the_relaxed_bare_face": "each element's outermost atom lies at a depth of 0.0 Å for Ni, 1.2 Å for Sb and 1.4 Å for Mn", "note": "The lattice lengths are the unstrained crystal's, and the bare levels the strained film's.", "bare_work_function_eV": 3.97}, "fit": "4 cells of NiMnSb(100) on 5 of MnIr(110), with [01-1] along [1-1-2], in 69.4 Å² and 108 atoms; the film is strained by +4.0% and −3.0% in the plane and −0.5% along its normal", "values": {"work_of_separation_J_per_m2": 3.19, "shortest_distance_across_A": 2.29, "contact_potential_eV": -0.9}, "standard_errors": {"work_of_separation_J_per_m2": 0.07, "contact_potential_eV": 0.19, "shortest_distance_across_A": 0.13}, "definitions": {"work_of_separation_J_per_m2": "The energy to part the interface into two relaxed slabs, with the film still strained.", "shortest_distance_across_A": "The shortest distance between an atom of the substrate and one of the film.", "contact_potential_eV": "The film's work function less the substrate's, on the bare faces that join.", "standard_errors": "Rough allowances for tied endings, a field in a slab, charge in r²SCAN's bands or a semimetal's gap on the k-mesh. They aren't statistical, and leave out the method's own error."}, "search": ["the learned potential PET-MAD, with D3's dispersion, relaxed 32 placings of 2 pairs of endings, and has a work of separation of 3.60 J/m² for this one", "MnIr ends, before relaxing and in one cell of its face, in MnIr, MnIr at 1.9 Å", "NiMnSb ends, before relaxing and in one cell of its face, in Ni, MnSb at 1.5 Å, Ni at 2.9 Å", "MnIr's (110) is (100) on the fcc-like axes that are often used for it", "the potential has no spin, and was given V in place of Mn and Ti in place of Mn", "in the search, magnetic MnIr kept its bulk's structure throughout", "in the search, magnetic NiMnSb kept its bulk's structure throughout"], "other_endings": ["in the same DFT with NiMnSb ending in MnSb, Ni at 1.5 Å, MnSb at 2.9 Å, which ranks 0.28 J/m² behind: contact potential −0.52 eV and work of separation 3.04 J/m², with a bare work function of 4.36 eV for NiMnSb and Mn–Ir nearest across (its joined cell's furthest atom, of Mn, moved 0.66 Å)", "another pair of endings ties with the first, in this ranking or in the potential's alone, so its values could have come first"], "bonding": "shortest distance across 2.29 Å (Ni–Mn, the film's atom first); contacts within 1.17 times their covalent radii and 0.7 Å of both atoms' shortest: Ni–Mn 8.6 per nm² at 2.29–2.61 Å, Ni–Ir 8.6 per nm² at 2.30–2.51 Å, Mn–Ir 1.4 per nm² at 3.16 Å, Mn–Mn 1.4 per nm² at 3.18 Å", "magnetism": ["bulk MnIr is antiferromagnetic, with 3.4 µB on Mn, which came lowest from 6 collinear starts in VASP's r²SCAN before it was relaxed, by 252 meV for each magnetic atom; longer and non-collinear orders weren't tried, and the real crystal's may differ", "in our DFT code's spheres, which differ from VASP's, its magnetic atoms nearest the interface have 3.3 to 3.8 µB on Mn, against 3.9 µB on Mn at the bare face; inside the slab they have 3.4 µB on Mn", "MnIr's cells are counted as magnetic ones, and its slab's moments needn't cancel", "bulk NiMnSb is ferromagnetic, with 3.9 µB on Mn and 4.0 µB for each formula unit, which came lowest from 9 collinear starts in VASP's r²SCAN before it was relaxed, by 77 meV for each magnetic atom; longer and non-collinear orders weren't tried, and the real crystal's may differ", "in our DFT code's spheres, which differ from VASP's, its magnetic atoms nearest the interface have 3.6 to 4.0 µB on Mn, against 3.9 µB on Mn at the bare face; inside the slab they have 3.8 µB on Mn", "with spins started as in the bulk, the joined cell has 67.4 µB, and its parts 68.1"], "moments_of_the_structures_atoms_bohr_magnetons": [0.06, -3.86, 3.5, 0.12, 0.02, -3.36, 3.38, -0.03, -0.1, -3.4, 3.75, -0.0, 0.06, -3.86, 3.51, 0.12, 0.03, -3.35, 3.4, -0.03, -0.09, -3.44, 3.33, -0.0, 0.06, -3.86, 3.5, 0.13, 0.03, -3.35, 3.38, 0.0, -0.07, -3.44, 3.82, 0.09, 0.06, -3.86, 3.51, 0.13, 0.03, -3.36, 3.4, -0.03, -0.07, -3.4, 3.33, 0.06, 0.06, -3.86, 3.5, 0.13, 0.02, -3.36, 3.38, -0.03, -0.1, -3.37, 3.82, 0.06, 4.07, -0.1, 0.14, 3.84, -0.06, 0.21, 3.88, -0.05, 0.2, 3.98, -0.05, 0.32, 4.07, -0.1, 0.14, 3.84, -0.06, 0.21, 3.8, -0.06, 0.15, 3.64, -0.04, 0.32, 4.07, -0.1, 0.14, 3.85, -0.06, 0.22, 3.8, -0.06, 0.2, 3.73, -0.04, 0.38, 4.07, -0.1, 0.14, 3.85, -0.06, 0.22, 3.88, -0.06, 0.15, 3.96, -0.05, 0.38], "structure": {"cell_A": [[-7.196, 3.858, 0.0], [-3.598, -7.717, 0.0], [0.0, 0.0, 35.84]], "symbols": "Ir Mn Mn Ir Ir Mn Mn Ir Ir Mn Mn Ir Ir Mn Mn Ir Ir Mn Mn Ir Ir Mn Mn Ir Ir Mn Mn Ir Ir Mn Mn Ir Ir Mn Mn Ir Ir Mn Mn Ir Ir Mn Mn Ir Ir Mn Mn Ir Ir Mn Mn Ir Ir Mn Mn Ir Ir Mn Mn Ir Mn Sb Ni Mn Sb Ni Mn Sb Ni Mn Sb Ni Mn Sb Ni Mn Sb Ni Mn Sb Ni Mn Sb Ni Mn Sb Ni Mn Sb Ni Mn Sb Ni Mn Sb Ni Mn Sb Ni Mn Sb Ni Mn Sb Ni Mn Sb Ni", "substrate_atoms": 60, "positions_from_the_learned_potential_A": [[-5.4, -3.86, 7.0], [-7.2, -1.93, 7.0], [-7.2, -3.86, 8.93], [-5.4, -1.93, 8.93], [-5.4, -3.86, 10.86], [-7.2, -1.93, 10.86], [-7.2, -3.86, 12.79], [-5.4, -1.93, 12.79], [-5.4, -3.86, 14.72], [-7.2, -1.93, 14.72], [-7.2, -3.86, 16.65], [-5.4, -1.93, 16.65], [-5.4, 0.0, 7.0], [-7.2, 1.93, 7.0], [-7.2, 0.0, 8.93], [-5.4, 1.93, 8.93], [-5.4, 0.0, 10.86], [-7.2, 1.93, 10.86], [-7.2, 0.0, 12.79], [-5.4, 1.93, 12.79], [-5.4, 0.0, 14.72], [-7.2, 1.93, 14.72], [-7.2, 0.0, 16.65], [-5.4, 1.93, 16.65], [-1.8, -3.86, 7.0], [-3.6, -1.93, 7.0], [-3.6, -3.86, 8.93], [-1.8, -1.93, 8.93], [-1.8, -3.86, 10.86], [-3.6, -1.93, 10.86], [-3.6, -3.86, 12.79], [-1.8, -1.93, 12.79], [-1.8, -3.86, 14.72], [-3.6, -1.93, 14.72], [-3.6, -3.86, 16.65], [-1.8, -1.93, 16.65], [-1.8, 0.0, 7.0], [-7.2, -5.79, 7.0], [-3.6, 0.0, 8.93], [-5.4, -5.79, 8.93], [-1.8, 0.0, 10.86], [-7.2, -5.79, 10.86], [-3.6, 0.0, 12.79], [-5.4, -5.79, 12.79], [-1.8, 0.0, 14.72], [-7.2, -5.79, 14.72], [-3.6, 0.0, 16.65], [-5.4, -5.79, 16.65], [-9.0, -3.86, 7.0], [-3.6, -5.79, 7.0], [0.0, 0.0, 8.93], [-9.0, -1.93, 8.93], [-9.0, -3.86, 10.86], [-3.6, -5.79, 10.86], [0.0, 0.0, 12.79], [-9.0, -1.93, 12.79], [-9.0, -3.86, 14.72], [-3.6, -5.79, 14.72], [0.0, 0.0, 16.65], [-9.0, -1.93, 16.65], [-6.28, 2.9, 28.84], [-3.58, -5.79, 28.84], [-0.89, 0.0, 27.38], [-3.58, -5.79, 25.92], [-6.28, 2.9, 25.92], [-8.98, -2.89, 24.46], [-6.28, 2.9, 23.0], [-3.58, -5.79, 23.0], [-0.89, 0.0, 21.54], [-3.58, -5.79, 20.08], [-6.28, 2.9, 20.08], [-8.98, -2.89, 18.63], [-2.68, 0.97, 28.84], [-7.18, -3.86, 28.84], [-4.48, 1.93, 27.38], [-7.18, -3.86, 25.92], [-2.68, 0.97, 25.92], [-5.38, -4.82, 24.46], [-2.68, 0.97, 23.0], [-7.18, -3.86, 23.0], [-4.48, 1.93, 21.54], [-7.18, -3.86, 20.08], [-2.68, 0.97, 20.08], [-5.38, -4.82, 18.63], [-8.08, -0.96, 28.84], [-1.78, -1.93, 28.84], [-2.68, -3.86, 27.38], [-1.78, -1.93, 25.92], [-8.08, -0.96, 25.92], [-7.18, 0.97, 24.46], [-8.08, -0.96, 23.0], [-1.78, -1.93, 23.0], [-2.68, -3.86, 21.54], [-1.78, -1.93, 20.08], [-8.08, -0.96, 20.08], [-7.18, 0.97, 18.63], [-4.48, -2.89, 28.84], [-5.38, 0.0, 28.84], [-6.28, -1.93, 27.38], [-5.38, 0.0, 25.92], [-4.48, -2.89, 25.92], [-3.58, -0.96, 24.46], [-4.48, -2.89, 23.0], [-5.38, 0.0, 23.0], [-6.28, -1.93, 21.54], [-5.38, 0.0, 20.08], [-4.48, -2.89, 20.08], [-3.58, -0.96, 18.63]], "relaxed_positions_A": [[-5.4, -3.86, 7.0], [-7.2, -1.93, 7.0], [-7.2, -3.86, 8.93], [-5.4, -1.93, 8.93], [-5.4, -3.86, 10.86], [-7.2, -1.93, 10.86], [-7.2, -3.86, 12.8], [-5.4, -1.93, 12.79], [-5.39, -3.86, 14.74], [-7.18, -1.95, 14.71], [-7.2, -3.86, 16.71], [-5.33, -1.94, 16.69], [-5.4, 0.0, 7.0], [-7.2, 1.93, 7.0], [-7.2, 0.0, 8.93], [-5.4, 1.93, 8.93], [-5.4, 0.0, 10.86], [-7.2, 1.93, 10.86], [-7.2, 0.0, 12.8], [-5.4, 1.93, 12.79], [-5.4, 0.0, 14.75], [-7.18, 1.93, 14.73], [-7.18, -0.14, 16.55], [-5.47, 1.94, 16.69], [-1.8, -3.86, 7.0], [-3.6, -1.93, 7.0], [-3.6, -3.86, 8.93], [-1.8, -1.93, 8.93], [-1.8, -3.86, 10.86], [-3.6, -1.93, 10.86], [-3.6, -3.86, 12.8], [-1.8, -1.93, 12.77], [-1.81, -3.82, 14.73], [-3.61, -1.93, 14.73], [-3.56, -3.86, 16.77], [-1.8, -1.93, 16.66], [-1.8, 0.0, 7.0], [-7.2, -5.79, 7.0], [-3.6, 0.0, 8.93], [-5.4, -5.79, 8.93], [-1.8, 0.0, 10.86], [-7.2, -5.79, 10.86], [-3.6, -0.0, 12.8], [-5.4, -5.79, 12.78], [-1.79, -0.04, 14.73], [-7.21, -5.76, 14.71], [-3.61, 0.14, 16.56], [-5.39, -5.81, 16.56], [-9.0, -3.86, 7.0], [-3.6, -5.79, 7.0], [0.0, 0.0, 8.93], [-9.0, -1.93, 8.93], [-9.0, -3.86, 10.86], [-3.6, -5.79, 10.86], [0.0, 0.0, 12.8], [-8.99, -1.92, 12.78], [-9.0, -3.85, 14.74], [-3.6, -5.79, 14.71], [-0.04, 0.0, 16.77], [-9.0, -1.91, 16.56], [-6.3, 2.89, 28.49], [-3.6, -5.79, 28.49], [-0.9, -0.0, 27.03], [-3.6, -5.79, 25.57], [-6.3, 2.89, 25.57], [-9.0, -2.89, 24.11], [-6.28, 2.87, 22.71], [-3.6, -5.79, 22.59], [-0.94, 0.03, 21.18], [-3.6, -5.79, 19.59], [-6.26, 2.83, 19.9], [-8.96, -3.2, 18.46], [-2.7, 0.96, 28.49], [-7.2, -3.86, 28.49], [-4.5, 1.93, 27.03], [-7.2, -3.86, 25.57], [-2.7, 0.96, 25.57], [-5.4, -4.82, 24.11], [-2.68, 0.95, 22.68], [-7.2, -3.86, 22.65], [-4.4, 1.84, 21.17], [-7.2, -3.86, 19.89], [-2.67, 0.92, 19.45], [-5.44, -4.51, 18.46], [-8.1, -0.96, 28.49], [-1.8, -1.93, 28.49], [-2.7, -3.86, 27.03], [-1.8, -1.93, 25.57], [-8.1, -0.96, 25.57], [-7.2, 0.96, 24.11], [-8.12, -0.95, 22.68], [-1.8, -1.93, 22.64], [-2.66, -3.89, 21.18], [-1.8, -1.93, 19.83], [-8.13, -0.92, 19.46], [-7.27, 1.3, 18.33], [-4.5, -2.89, 28.49], [-5.4, -0.0, 28.49], [-6.3, -1.93, 27.03], [-5.4, -0.0, 25.57], [-4.5, -2.89, 25.57], [-3.6, -0.96, 24.11], [-4.52, -2.87, 22.71], [-5.4, -0.0, 22.58], [-6.4, -1.84, 21.17], [-5.4, -0.0, 19.4], [-4.53, -2.83, 19.9], [-3.53, -1.3, 18.33]], "largest_force_eV_per_A": 0.071}, "run_times": ["structure search with the learned potential PET-MAD and D3 (108 atoms): 84 s on 16 vCPUs (AMD EPYC).", "r²SCAN+rVV10 relaxation of a slab in our DFT code, 6 runs (48 to 108 atoms): 66 to 2,535 s each on 16 vCPUs (Intel Xeon).", "r²SCAN+rVV10 single point of a slab in our DFT code, 2 runs (108 atoms): 297 to 380 s each on 60 vCPUs (AMD EPYC, Intel Xeon).", "r²SCAN+rVV10 single point of a slab in our DFT code, 3 runs (48 to 60 atoms): 69 to 131 s each on 16 vCPUs (Intel Xeon)."]}